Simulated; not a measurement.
{"step": "(Cp)* → cyclo[CCHCHCHCH]* + H*", "covered_by": "CO*, 4 in the cell, or 4.0 a nm²", "abbreviations": {"Cp": "cyclopentadienyl, C5H5"}, "face": "Rh(111)", "about": "Part of a network of reactions for the thermal atomic layer deposition of Rh on itself. The slab was cut from the crystal at rev-vdW-DF2's lattice (a = 3.811 Å), and is 6.6 Å thick, with its lowest 50% of atoms held. In rev-vdW-DF2's tests of this slab with Cl, CO and an adatom, a finer k-mesh than the energies' moved an energy of adsorption by up to 0.01 eV (0.6%), a wider cell (where the site was the same) by 0.04 eV (2.1%), and more held layers by 0.06 eV (3.0%), where the percentages are of those energies' mean size. The clean slab has no moment in rev-vdW-DF2, but r²SCAN+rVV10 has a magnetic state that is 3 meV an atom lower, which isn't used.", "method": "Plane-wave PAW DFT in our DFT code. rev-vdW-DF2 made the structures and vibrations, from starts that learned potentials proposed, and r²SCAN+rVV10, optB88-vdW and RPBE are single points on those structures. optB88-vdW is close kin to rev-vdW-DF2, so their agreement shows little. RPBE has no dispersion, so it binds large fragments too weakly, to the slab and to each other. A star marks what is adsorbed. Energies are electronic, with no zero-point energy unless they say so. PET-MAD ran with D3 dispersion. The slab is Rh64, with its lowest 32 atoms held, in a cell of 1.01 nm² by 22.5 Å, with a dipole correction. Its k-mesh is 2×2 shifted for structures and 3×3 shifted for energies, which are extrapolated from a Gaussian smearing of 0.2 eV. Each energy had a search for lower electronic states. rev-vdW-DF2's also tested for a magnet, and the other methods have spin only where it found one. In a bond or a structure the slab's atoms are marked (s) and the layer's (l), and z is from the slab's highest atom under the layer alone. Atoms count as bonded within 1.22 times the sum of their covalent radii plus 0.1 Å, and hollows of different stacking aren't told apart. Wavenumbers are with the slab held still, so by the reduced mass the stretch of a bond to one of its atoms is too low, by up to about half where that atom is much the lighter. The layer is held still too, so the stretch of a heavy atom's bond to one of its light atoms can be several times too low. The layer's copies are spectators, and whatever the equation names is added to them. Every structure has that same count, which stay whole on the slab but are arranged anew, and its energy is taken against the layer alone, as its own search arranged it, which needn't be the lowest way. What is added can squeeze the spectators into the rest of a small cell, which can cost more than on a wide face at this coverage. Only a metal atom that is added, bare or in a complex, may bond to spectators, and not if one of its ligands is their like. Any other bond to one counts as another species, and so as another step. Whether such a layer would form, or last at a process's temperature, isn't tested here. Each reactant and product is at its lowest found, in a cell of its own with the whole layer.", "the_layer_alone_in_rev-vdW-DF2": {"copies_by_their_bonds": {"C to 3 Rh": 4}}, "search": "The learned potential PET-MAD began 18 scans and 40 guesses with the bonds half made, tried tops in 64 further arrangements of the spectators, and refined the lowest. DFT tried 3 of its lowest paths, and a lower one may exist. Moves between sites, of the spectators too, are taken to be faster than the step.", "known_errors": ["Against 15 barriers of small molecules on Ru, Rh, Ir and NiAl, derived from measurements (three are those of functionals that match molecular beams, one of them RPBE), the mean absolute error was 0.41 eV (46% of the mean size) in rev-vdW-DF2, 0.50 (55%) in r²SCAN+rVV10, 0.35 (39%) in optB88-vdW and 0.16 (18%) in RPBE. On average rev-vdW-DF2 put the 7 from the gas 0.56 eV (77%) too low, the 5 splittings on the surface 0.29 eV (31%) too low and the 3 recombinations 0.28 eV (22%) too high. In rev-vdW-DF2, 29 differences between them of over 0.2 eV (0.87 on average) were 58% off, and 86% had the right sign. So rev-vdW-DF2 missed our pass mark (0.2 eV and 25%, with differences under 50% off and 85% right in sign). RPBE met it. Trends between faces are barely tested. No measured case had a halogen, a precursor or a large ligand, or was on Mo or a silicide.", "That check is of clean faces. Among spectators only two values were checked, water's binding among O on Ru and CO's barrier to burning among O on Rh (with 0.44 of a layer, against the measured 0.5), and the mean absolute error was 0.18 eV (20% of the mean size) in rev-vdW-DF2, 0.33 (37%) in r²SCAN+rVV10, 0.18 (21%) in optB88-vdW and 0.27 (30%) in RPBE. These are too few for a pass.", "A lower arrangement may exist. A fragment that is no step's reactant has seldom had such a start.", "Of 161 random states and tops on covered faces, a search twice as long from another seed found one lower by over 0.1 eV for 29 (18%), by 1.12 eV at most, and only a higher one for 25. It found one for 1 of the 2 that had none.", "In 14 random cases with no spin in the narrower cells, VASP's r²SCAN+rVV10 gave the saddles' heights over their two ends within 0.008 eV of this program's on average (1.0% of their mean size), and 0.04 eV at worst."], "outcome": "The top is a saddle that was converged on DFT's forces, with a negative curvature along its mode. DFT relaxations from its two sides gave the structures before and after it. Those could stop at 0.05 eV/Å, so either may be a shelf and no true minimum.", "top_above_the_reactants_eV": {"covered": {"rev-vdW-DF2": 1.23, "r²SCAN+rVV10": 1.26, "optB88-vdW": 1.29, "RPBE": 1.31, "range": "0.08 eV, 6% of their mean size (0.06 eV without RPBE)"}, "clean": {"rev-vdW-DF2": 1.13, "r²SCAN+rVV10": 1.16, "optB88-vdW": 1.19, "RPBE": 1.19}}, "top_above_the_products_eV": {"covered": {"rev-vdW-DF2": 0.4, "r²SCAN+rVV10": 0.46, "optB88-vdW": 0.39, "RPBE": 0.46, "range": "0.07 eV, 16% of their mean size (0.07 eV without RPBE)"}, "clean": {"rev-vdW-DF2": 0.45, "r²SCAN+rVV10": 0.5, "optB88-vdW": 0.44, "RPBE": 0.44}}, "reaction_energy_eV": {"covered": {"rev-vdW-DF2": 0.82, "r²SCAN+rVV10": 0.8, "optB88-vdW": 0.9, "RPBE": 0.85, "range": "0.10 eV, 12% of their mean size (0.10 eV without RPBE)", "signs": "agree"}, "clean": {"rev-vdW-DF2": 0.69, "r²SCAN+rVV10": 0.66, "optB88-vdW": 0.74, "RPBE": 0.74}}, "rise_of_the_top_from_the_clean_face_eV": {"rev-vdW-DF2": -0.19, "r²SCAN+rVV10": -0.2, "optB88-vdW": -0.21, "RPBE": 0.06, "range": "0.27 eV, 164% of their mean size (0.02 eV without RPBE)", "signs": "differ, but only by RPBE's"}, "rates": {"about": "By transition-state theory, at kT/h over the highest in free energy of the top and the two sides, with no tunnelling, diffusion or count of equivalent paths. Where two fragments meet, a constant is per site, and is to be multiplied by both coverages. The adsorbate's atoms vibrate harmonically on a rigid slab, with imaginary modes and those under 50 cm⁻¹ raised to that, which understates the entropy of what is loosely bound. They leave out the layer's own vibrations and the entropy of its arrangements.", "°C": [200, 300, 400], "forward": {"rev-vdW-DF2_zero_point_change_to_the_top_eV": -0.18, "rev-vdW-DF2_prefactor_over_the_top_at_300_°C_per_s": "1.2e+13", "log10_rate_constant_per_s": {"rev-vdW-DF2": [1.9, 3.9, 5.3], "r²SCAN+rVV10": [1.5, 3.6, 5.1], "optB88-vdW": [1.2, 3.3, 4.8], "RPBE": [1.0, 3.2, 4.7], "range": [0.9, 0.7, 0.6], "range_without_RPBE": [0.7, 0.6, 0.5]}}, "backward": {"rev-vdW-DF2_zero_point_change_to_the_top_eV": -0.01, "rev-vdW-DF2_prefactor_over_the_top_at_300_°C_per_s": "1.3e+13", "log10_rate_constant_per_s": {"rev-vdW-DF2": [8.9, 9.7, 10.3], "r²SCAN+rVV10": [8.3, 9.2, 9.8], "optB88-vdW": [9.0, 9.8, 10.3], "RPBE": [8.3, 9.2, 9.8], "range": [0.7, 0.6, 0.5], "range_without_RPBE": [0.7, 0.6, 0.5]}}}, "in_rev-vdW-DF2": {"apart": {"(Cp)*": "C to 1 Rh (×5)", "cyclo[CCHCHCHCH]*": "C to 3 Rh; C to 1 Rh (×4)", "H*": "H to 3 Rh"}, "along_the_path": {"before": {"eV_against_the_top_on_the_structures_mesh": -1.22, "parting_C1–H2_Å": 1.09, "bonded": "C to 1 Rh (×5)"}, "top": {"eV_against_the_top_on_the_structures_mesh": 0.0, "parting_C1–H2_Å": 1.72, "bonded": "C to 3 Rh; H to 1 Rh; C to 1 Rh (×4)"}, "after": {"eV_against_the_top_on_the_structures_mesh": -0.44, "parting_C1–H2_Å": 2.8, "bonded": "C to 3 Rh; H to 3 Rh; C to 1 Rh (×4)"}}, "at_the_top": {"bonds_to_the_slab_Å": {"C1–Rh(s)": [2.05, 2.35, 2.41], "H2–Rh(s)": [1.61], "C3–Rh(s)": [2.09], "C5–Rh(s)": [2.44], "C7–Rh(s)": [2.29], "C9–Rh(s)": [2.08]}, "own_bonds_Å": {"C1–C3": 1.47, "C3–C5": 1.47, "C5–C7": 1.43, "C1–C9": 1.47, "C7–C9": 1.48}, "bader_charge_e": -0.03, "bader_charges_e": {"C1": -0.17, "C3": -0.09, "C5": -0.08, "C7": -0.08, "C9": -0.09}, "work_function_eV": {"the_layer_alone": 6.57, "with_it": 5.77}, "wavenumbers_cm-1": "780i 95 168 195 265 350 370 415 591 616 748 762 771 789 833 887 939 950 993 1037 1112 1222 1227 1293 1352 1867 3077 3089 3102 3120", "to_the_nearest_spectators_Å": ["H10–O(l) 2.45", "H6–O(l) 2.61", "H2–C(l) 3.24"], "structure_Å": "C1 0.00 0.00 1.65; H2 -1.37 1.03 1.84; C3 0.04 -1.43 1.99; H4 -0.80 -1.99 2.41; C5 1.44 -1.77 2.24; H6 1.76 -2.71 2.69; C7 2.23 -0.58 2.20; H8 3.19 -0.47 2.71; C9 1.33 0.56 1.95; H10 1.47 1.52 2.44; Rh(s) -1.25 0.81 0.25; Rh(s) 0.04 -1.57 -0.09; Rh(s) 1.43 0.81 -0.11; Rh(s) 2.71 -1.50 0.17; O(l) 1.28 3.96 2.57; O(l) 1.52 -5.31 2.59; C(l) -4.00 -0.79 1.35"}}, "run_times": ["a search for a fragment's layers with the learned potential PET-MAD (104 atoms): 1,546 s on 16 vCPUs (AMD EPYC).", "anneals by molecular dynamics, and relaxations with a learned potential, and not DFT (72 atoms): 79 s on one shared H100.", "relaxations with a learned potential, and not DFT (72 atoms): 1 s on one shared H100.", "rev-vdW-DF2 relaxation of a slab in our DFT code, 5 runs (72 atoms): 45 to 166 s each on 16 vCPUs (AMD EPYC, Intel Xeon).", "rev-vdW-DF2 single point on a slab in our DFT code, with a search for lower electronic states, 4 runs (72 to 82 atoms): 38 to 306 s each on 16 vCPUs (AMD EPYC, Intel Xeon).", "a search for a fragment's poses with the learned potential PET-MAD (74 atoms): 224 s on 16 vCPUs (AMD EPYC).", "a search for a step's saddles with the learned potential PET-MAD, 2 runs (74 to 82 atoms): 463 to 1,006 s each on 16 vCPUs (AMD EPYC, Intel Xeon).", "a search for a fragment's poses among spectators with the learned potential PET-MAD (82 atoms): 277 s on 16 vCPUs (Intel Xeon).", "rev-vdW-DF2 search for a saddle and its ends in our DFT code, with the learned potential PET-MAD choosing the steps (82 atoms): 705 s on 16 vCPUs (AMD EPYC).", "r²SCAN+rVV10 single point on a slab in our DFT code, with a search for lower electronic states, 2 runs (72 to 82 atoms): 124 to 355 s each on 16 vCPUs (AMD EPYC, Intel Xeon).", "optB88-vdW single point on a slab in our DFT code, with a search for lower electronic states, 2 runs (72 to 82 atoms): 73 to 118 s each on 16 vCPUs (Intel Xeon).", "RPBE single point on a slab in our DFT code, with a search for lower electronic states, 2 runs (72 to 82 atoms): 53 to 69 s each on 16 vCPUs (AMD EPYC, Intel Xeon).", "rev-vdW-DF2 force constants of an adsorbate by finite differences in our DFT code, 2 runs (82 atoms): 369 to 1,337 s each on 16 vCPUs (AMD EPYC, Intel Xeon)."]}